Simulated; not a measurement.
{"series": "Reductive elimination of H–Me from MH2Me, in the gas", "what_changes": "the central atom, M", "about": "These values are gathered from the members' own records, and the series may have further members that aren't given here. A pair of members is compared in the methods that have both. The methods disagree on it if two put it in opposite orders, each by more than any stated margin, and it's otherwise too close to tell if one is within that margin. Signs are counted likewise. A percentage is null where the mean size is within the margin. Agreement between methods doesn't show that they're right.", "quantities": [{"quantity": "the reaction's enthalpy at 298 K, in kJ/mol", "methods_and_checks": ["Single points, in Gaussian bases, on PBE0-D3(BJ) structures, with shared vibrational and spin–orbit terms. CCSD(T) is in a triple-zeta basis, with MP2's correction to quadruple zeta. A member may never have been made. The check that follows covers only the members that are marked as within it. On 16 measured enthalpies of reductive elimination (of H2, CH4, SiH4 or a halogen, mostly from groups 13 and 14), ωB97M-V is off by a mean of 11 kJ/mol (3.7%), and passes the marks that were set beforehand."], "members": [{"member": "BH2Me", "note": "The DFT code warned of BH in r²SCAN-D4 (unstable start), so that method's value is less sure.", "ωB97M-V": 352.6, "PBE0-D3(BJ)": 373.5, "r²SCAN-D4": 371.9, "ωB97M(2)": 354.9, "CCSD(T)": 331.2}, {"member": "AlH2Me", "ωB97M-V": 107.8, "PBE0-D3(BJ)": 115.6, "r²SCAN-D4": 130.0, "ωB97M(2)": 107.8, "CCSD(T)": 106.0}, {"member": "GaH2Me", "ωB97M-V": 42.4, "PBE0-D3(BJ)": 50.7, "r²SCAN-D4": 60.1, "ωB97M(2)": 48.2, "CCSD(T)": 41.4}, {"member": "InH2Me", "ωB97M-V": -18.8, "PBE0-D3(BJ)": -21.0, "r²SCAN-D4": -17.4, "ωB97M(2)": -23.5, "CCSD(T)": -33.8}, {"member": "PH2Me", "note": "The DFT code warned of the saddle in ωB97M-V (changed spin), so that method's value is less sure. Its own record has more doubts.", "ωB97M-V": 192.0, "PBE0-D3(BJ)": 184.5, "r²SCAN-D4": 176.2, "ωB97M(2)": 185.3, "CCSD(T)": 176.0}, {"member": "AsH2Me", "ωB97M-V": 112.8, "PBE0-D3(BJ)": 119.2, "r²SCAN-D4": 114.2, "ωB97M(2)": 119.9, "CCSD(T)": 112.5}, {"member": "SbH2Me", "ωB97M-V": 58.7, "PBE0-D3(BJ)": 63.0, "r²SCAN-D4": 55.9, "ωB97M(2)": 63.0, "CCSD(T)": 57.5}, {"member": "BiH2Me", "note": "BiH has a degenerate ground state, whose spin–orbit lowering (about 30 kJ/mol to first order) is treated only roughly, and may be missed in part or wholly. Every method shares that error.", "ωB97M-V": -30.4, "PBE0-D3(BJ)": -23.9, "r²SCAN-D4": -31.8, "ωB97M(2)": -28.1, "CCSD(T)": -29.0}], "agreement": {"margin": 4.0, "all methods": {"on_each_member's_sign": {"agree": 8, "disagree": 0}, "on_each_pair's_order": {"agree": 25, "disagree": 3}}, "PBE0-D3(BJ) against ωB97M-V": {"on_each_member's_sign": {"agree": 8, "disagree": 0}, "on_each_pair's_order": {"agree": 26, "disagree": 0, "too_close_to_tell": 2}, "mean_difference": 5.56, "mean_absolute_difference_as_percent_of_the_mean_size": 7.0, "mean_absolute_difference_in_changes_between_members_as_percent_of_their_mean_size": 6.6}, "r²SCAN-D4 against ωB97M-V": {"on_each_member's_sign": {"agree": 8, "disagree": 0}, "on_each_pair's_order": {"agree": 26, "disagree": 2}, "mean_difference": 5.25, "mean_absolute_difference_as_percent_of_the_mean_size": 9.0, "mean_absolute_difference_in_changes_between_members_as_percent_of_their_mean_size": 10.9}, "ωB97M(2) against ωB97M-V": {"on_each_member's_sign": {"agree": 8, "disagree": 0}, "on_each_pair's_order": {"agree": 28, "disagree": 0}, "mean_difference": 1.3, "mean_absolute_difference_as_percent_of_the_mean_size": 3.6, "mean_absolute_difference_in_changes_between_members_as_percent_of_their_mean_size": 4.1}, "CCSD(T) against ωB97M-V": {"on_each_member's_sign": {"agree": 8, "disagree": 0}, "on_each_pair's_order": {"agree": 27, "disagree": 1}, "mean_difference": -6.91, "mean_absolute_difference_as_percent_of_the_mean_size": 6.3, "mean_absolute_difference_in_changes_between_members_as_percent_of_their_mean_size": 7.0}}}, {"quantity": "the saddle point's enthalpy over the separate reactants at 298 K, in kJ/mol", "methods_and_checks": ["Single points, in Gaussian bases, on PBE0-D3(BJ) structures, with shared vibrational and spin–orbit terms. CCSD(T) is in a triple-zeta basis, with MP2's correction to quadruple zeta. A member may never have been made. The check that follows covers only the members that are marked as within it. A check on 9 measured activation energies (of β-hydride elimination from alkyls of B, Al and Ga, and of the decay of SiH4, Si2H6 and GeH4) missed its marks, as only 5 gave a saddle in PBE0. With ωB97M-V added for such saddles, 9 of the same cases give one, and ωB97M-V is off by a mean of 10 kJ/mol (6.3%), and most on Si2H6, whose saddle lies under its products. Its changes between like molecules are 83% off, and too few are clear for a verdict."], "members": [{"member": "BH2Me", "note": "The DFT code warned of BH in r²SCAN-D4 (unstable start), so that method's value is less sure.", "ωB97M-V": 395.6, "PBE0-D3(BJ)": 388.8, "r²SCAN-D4": 378.1, "ωB97M(2)": 401.1, "CCSD(T)": 386.7}, {"member": "AlH2Me", "ωB97M-V": 312.1, "PBE0-D3(BJ)": 292.1, "r²SCAN-D4": 286.1, "ωB97M(2)": 318.7, "CCSD(T)": 304.4}, {"member": "GaH2Me", "ωB97M-V": 271.4, "PBE0-D3(BJ)": 255.9, "r²SCAN-D4": 245.3, "ωB97M(2)": 276.1, "CCSD(T)": 260.6}, {"member": "InH2Me", "ωB97M-V": 245.4, "PBE0-D3(BJ)": 224.5, "r²SCAN-D4": 211.6, "ωB97M(2)": 243.8, "CCSD(T)": 226.2}, {"member": "PH2Me", "note": "The saddle is a singlet, and leads to products of that spin or to their complex. Reaching the triplet product needs a change of spin, and a saddle in that spin may lie lower. The DFT code warned of the saddle in ωB97M-V (changed spin), so that method's value is less sure. The DFT code warned of the saddle in ωB97M(2) (changed spin), so that method's value is less sure. The DFT code warned of the saddle in r²SCAN-D4 (changed spin), so that method's value is less sure.", "ωB97M-V": 258.0, "PBE0-D3(BJ)": 262.6, "r²SCAN-D4": 258.5, "ωB97M(2)": 261.6, "CCSD(T)": 259.2}, {"member": "AsH2Me", "note": "The saddle is a singlet, and leads to products of that spin or to their complex. Reaching the triplet product needs a change of spin, and a saddle in that spin may lie lower.", "ωB97M-V": 202.1, "PBE0-D3(BJ)": 201.9, "r²SCAN-D4": 202.3, "ωB97M(2)": 206.7, "CCSD(T)": 206.1}, {"member": "SbH2Me", "note": "The saddle is a singlet, and leads to products of that spin or to their complex. Reaching the triplet product needs a change of spin, and a saddle in that spin may lie lower.", "ωB97M-V": 185.7, "PBE0-D3(BJ)": 179.1, "r²SCAN-D4": 176.6, "ωB97M(2)": 186.9, "CCSD(T)": 184.2}, {"member": "BiH2Me", "note": "The saddle is a singlet, and leads to products of that spin or to their complex. Reaching the triplet product needs a change of spin, and a saddle in that spin may lie lower. BiH has a degenerate ground state, whose spin–orbit lowering (about 30 kJ/mol to first order) is treated only roughly, and may be missed in part or wholly. Every method shares that error.", "ωB97M-V": 151.7, "PBE0-D3(BJ)": 146.2, "r²SCAN-D4": 144.7, "ωB97M(2)": 151.8, "CCSD(T)": 149.7}], "agreement": {"margin": 4.0, "all methods": {"on_each_member's_sign": {"agree": 8, "disagree": 0}, "on_each_pair's_order": {"agree": 27, "disagree": 1}}, "PBE0-D3(BJ) against ωB97M-V": {"on_each_member's_sign": {"agree": 8, "disagree": 0}, "on_each_pair's_order": {"agree": 27, "disagree": 1}, "mean_difference": -8.86, "mean_absolute_difference_as_percent_of_the_mean_size": 4.0, "mean_absolute_difference_in_changes_between_members_as_percent_of_their_mean_size": 12.0}, "r²SCAN-D4 against ωB97M-V": {"on_each_member's_sign": {"agree": 8, "disagree": 0}, "on_each_pair's_order": {"agree": 27, "disagree": 1}, "mean_difference": -14.8, "mean_absolute_difference_as_percent_of_the_mean_size": 5.9, "mean_absolute_difference_in_changes_between_members_as_percent_of_their_mean_size": 17.1}, "ωB97M(2) against ωB97M-V": {"on_each_member's_sign": {"agree": 8, "disagree": 0}, "on_each_pair's_order": {"agree": 28, "disagree": 0}, "mean_difference": 3.09, "mean_absolute_difference_as_percent_of_the_mean_size": 1.4, "mean_absolute_difference_in_changes_between_members_as_percent_of_their_mean_size": 3.7}, "CCSD(T) against ωB97M-V": {"on_each_member's_sign": {"agree": 8, "disagree": 0}, "on_each_pair's_order": {"agree": 27, "disagree": 0, "too_close_to_tell": 1}, "mean_difference": -5.61, "mean_absolute_difference_as_percent_of_the_mean_size": 2.7, "mean_absolute_difference_in_changes_between_members_as_percent_of_their_mean_size": 9.8}}}]}